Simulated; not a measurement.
{"formula": "Cs3Cd2MnBr9", "space_group": "P-3m1", "property": "magnetic ground state among collinear orders", "method": {"name": "r²SCAN+U+rVV10 (U = 1.7 eV on Mn)", "program": "dft", "known_error": "On oxides and halides with a U in our tests, it told rightly whether a magnet has a net moment or is an antiferromagnet in 158 of 184, missed measured ordered moments by 0.3 μB on average, and gave an order to 10 of 11 that really have none. Its competing phases and elements may have used any of our builds. Put on one zero, their energies agreed within 0.13 meV per atom in nine of ten, but about one magnetic run in fifty ended in another state."}, "notes": ["The moments are spins alone, and a site's is that within a sphere whose radius is about 0.4 of its atom's shortest bond.", "In our tests on five chlorides and bromides, the gap in r²SCAN with a U was up to 1.5 eV too narrow.", "The nearest spins form triangles, whose three spins can't all be opposed. So a non-collinear order, which this search leaves out, may be lower."], "caution": "Some of these results are doubtful; see the notes after them.", "structure": {"cell": {"a": 7.709, "c": 9.443}, "sites": [["Cs", "1a", 0, 0, 0], ["Cs", "2d", "1/3", "2/3", 0.3328], ["Cd", "2d", "1/3", "2/3", 0.8293], ["Mn", "1b", 0, 0, 0.5], ["Br", "3e", 0.5, 0, 0], ["Br", "6i", 0.164, 0.836, 0.6632]], "relaxed_in": "r²SCAN+U+rVV10 (U = 1.7 eV on Mn)", "starting_structure": "a calculated one from the Alexandria database"}, "values": {"magnetic_order": "antiferromagnetic", "kind_of_order_is_decided_in_this_method": true, "net_moment_μB_per_formula_unit": 0.0, "site_moments_μB": {"Mn": [4.54, -4.54]}, "list_of_orders": [{"order": "the ground state's order (spins opposed in 2/3 of the Mn–Mn pairs at 7.71 Å and all at 9.44 Å)", "energy_meV_per_magnetic_atom": -5.9}, {"order": "spins opposed in 2/3 of the Mn–Mn pairs at 7.71 Å and none at 9.44 Å", "energy_meV_per_magnetic_atom": -5.7}, {"order": "spins opposed in none of the Mn–Mn pairs at 7.71 Å and all at 9.44 Å", "energy_meV_per_magnetic_atom": -0.8}, {"order": "parallel spins", "energy_meV_per_magnetic_atom": 0}]}, "ground_state": {"method": "r²SCAN+U+rVV10", "program": "dft", "energy_above_hull_meV_per_atom": 20}, "notes_on_the_results": {"notes": ["By their coarse meshes of k-points, the list's energies can be several meV off.", "Spins are opposed in 2/3 of the Mn–Mn pairs at 7.71 Å and in all at 9.44 Å. The spins form alternating (011) layers, 5.5 Å apart. With its spins parallel, the net moment is 5.00 μB per formula unit, which counts the spin outside the spheres too.", "This is the lowest state found from four collinear starts. The list's distances and energies, per Mn, are from rougher runs with fewer k-points, on the structure relaxed from parallel spins. With the full k-points, and relaxed only where that promised a gain, this state lies 5.9 meV per Mn below parallel spins. Relaxing this order promised next to no gain, so its structure is the one to which the parallel start relaxed."]}}